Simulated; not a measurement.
{"formula": "CaAlSiO4F", "space_group": "C2/c", "property": "point defect", "of": {"defect": "Ti on Al's site"}, "method": {"name": "HSE06 supercell at one k-point, with the atoms held where r²SCAN left them after a search in PBEsol, and corrected for its size", "program": "VASP 6.6.1, with our DFT code for the band gap and the permittivities, and pydefect 0.10.1 for the correction", "known_error": "Twenty donors' levels were 0.13 eV from measured ones on average, but the eight deeper than 0.1 eV were 0.3 off and the worst 1.2."}, "notes": ["Charges from +1 to −3 were calculated, in a supercell of 80 atoms whose images lie 9.8 Å apart. There, at one mean-value k-point, away from Γ, VASP relaxed 20 defect structures with PBEsol, and then, with r²SCAN, the best at each charge that the defect held. A relaxation stops, often at its first step in the second functional, once it is predicted to gain under 4 meV more in the first or 8 meV in the second, and that gain is counted. One that runs out of steps may have up to 50 meV left. The size correction (after Kumagai and Oba) uses a static permittivity of 7.2 to 12.4 by axis.", "Each charge's spin was chosen in PBEsol, at a k-point that splits degenerate levels, so a higher one may be the true one. Only the nearest neighbours are listed, so longer bonds may be left out.", "The remaining notes are on the crystal's structure and ground state.", "The gap in r²SCAN is typically 20 to 30% too narrow, by our tests."], "caution": "Some of these results are doubtful; see the notes after them.", "values": {"host_band_gap_eV": 7.27, "stable_charges": [1, 0, -1, -3], "transition_levels": [{"charges": "+1/0", "above_valence_band_eV": 3.28, "below_conduction_band_eV": 3.99}, {"charges": "0/-1", "above_valence_band_eV": 5.89, "below_conduction_band_eV": 1.38}, {"charges": "-1/-3", "above_valence_band_eV": 7.26, "below_conduction_band_eV": 0.0}]}, "structure": {"cell": {"a": 6.445, "b": 8.503, "c": 6.923, "beta": 114.81}, "sites": [["Ca", "4e", 0, 0.3356, 0.25], ["Al", "4a", 0, 0, 0], ["Si", "4e", 0, 0.6855, 0.25], ["O", "8f", 0.0981, 0.2054, 0.6113], ["O", "8f", 0.196, 0.4345, 0.9075], ["F", "4e", 0, 0.0676, 0.25]], "relaxed_in": "r²SCAN", "starting_structure": "a measured one from the Crystallography Open Database"}, "ground_state": {"method": "r²SCAN", "program": "our DFT code", "energy_above_hull_meV_per_atom": 0, "magnetic_order": "none"}, "notes_on_the_results": {"notes": ["VASP then ran HSE06 on five of the defect's structures and on the perfect cell, with the atoms held. Those are the states that were stable in r²SCAN or might become so, and the hybrid hasn't tested any other charge. The valence-band top is the perfect cell's highest level, moved by r²SCAN's step from its k-point to the true top, and the gap of 7.3 eV is HSE06's by our DFT code.", "As the Fermi level rises through the gap, the defect's charge goes from +1 to 0, then −1, then −3. (+1/0) lies 3.28 eV above the valence-band top and 3.99 eV below the conduction-band bottom. (0/−1) lies 5.89 eV above the valence-band top and 1.38 eV below the conduction-band bottom. (−1/−3) lies 7.26 eV above the valence-band top and 0.00 eV below the conduction-band bottom. It takes more than one electron at once (negative U), and there the charge −2 lies 0.13 eV higher.", "Counting from the valence-band top, the study from r²SCAN's energies, in the same gap, has (+1/0) at 3.73 eV; (0/−1) at 5.97 eV; (−1/−2) at 7.09 eV; (−2/−3) at 7.19 eV.", "At a charge of +1, it has 4 O at 1.91 to 1.94 Å and 2 F at 1.91 Å, where Al had 2 F at 1.82 Å and 4 O at 1.87 to 1.91 Å. At a charge of 0, with one unpaired electron and 95% of the atoms' spin on one Ti, it has 4 O at 1.96 to 2.06 Å and 2 F at 1.97 Å, where Al had 2 F at 1.82 Å and 4 O at 1.87 to 1.91 Å. At a charge of −1, with two unpaired electrons and 97% of the atoms' spin on one Ti, it has 2 F at 2.02 Å and 4 O at 2.11 to 2.14 Å, where Al had 2 F at 1.82 Å and 4 O at 1.87 to 1.91 Å. At a charge of −3, with two unpaired electrons and 92% of the atoms' spin on one Ti, it has 2 F at 2.05 to 2.09 Å and 4 O at 2.16 to 2.44 Å, where Al had 2 F at 1.82 Å and 4 O at 1.87 to 1.91 Å, and lies 0.5 Å off the site, and one O atom has moved 1.1 Å away from the defect's site.", "Where Ti has a partly filled d or f shell, its levels are less sure, since its structures and spins are r²SCAN's, and a hybrid too can misplace such a shell. That near the conduction-band bottom, and at so high a charge, (−1/−3) may not lie in the gap at all, given the error of the correction for the cell's size.", "HSE06 often makes so wide a gap too narrow, by a few tenths of an eV or, in the widest, by over 2 eV, so levels may lie further from one edge or both than is given, and one just inside the true gap may be missed."]}, "run_times": {"this_property": ["Our DFT code, r²SCAN single point (16 atoms, 63 k-points): 8 s on 4 vCPUs (AMD EPYC).", "Our DFT code, HSE06 single point (16 atoms, 30 k-points): 19 s on 16 vCPUs (AMD EPYC).", "Our DFT code, r²SCAN single point with band energies (16 atoms, 135 k-points, bands at 4 k-points): 17 s on 4 vCPUs (AMD EPYC).", "Our DFT code, r²SCAN DFPT Γ-point phonons, permittivity and Born charges with their ground state (16 atoms, 63 k-points, further k-points of its own for the field's response): 32 s on 16 vCPUs (AMD EPYC).", "pydefect, finite-size charge corrections, 25 runs: 1 to 4 s each on 4 vCPUs, summing to 65 s.", "Its runs, timed or not, include those on the perfect crystal, and the semilocal search for the defect's structures."]}}